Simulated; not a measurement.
{"formula": "Y8GaTe4Se3", "space_group": "R-3m", "property": "plasma frequency and Fermi velocity", "method": {"name": "r²SCAN+rVV10", "program": "The DFT code and BoltzTraP2 26.3.1", "known_error": "In our tests on 28 metals, its plasma frequencies missed the measured ones by 13% in the median and were mostly too high, most of all in the magnets Fe and FeSn, at 1.7 and 2.6 times the measured."}, "notes": ["BoltzTraP2 interpolated the bands from 3009 irreducible k-points. The sums over the Fermi surface are at 300 K, without spin–orbit coupling. The plasma frequency is Drude's, unscreened. All electrons are taken to have one mean free path λ, which isn't calculated. Correlations that make electrons heavier are left out."], "structure": {"cell": {"a": 8.365, "c": 21.095}, "sites": [["Y", "6c", 0, 0, 0.2609], ["Y", "18h", 0.1626, 0.8374, 0.0731], ["Ga", "3a", 0, 0, 0], ["Te", "3b", 0, 0, 0.5], ["Te", "9d", 0.5, 0, 0.5], ["Se", "9e", 0.5, 0, 0]], "relaxed_in": "r²SCAN+rVV10", "starting_structure": "a calculated one from the Alexandria database"}, "values": {"plasma_frequency_eV": 2.67, "rms_fermi_velocity_1e5_m_per_s": 4.91, "resistivity_times_mean_free_path_1e-16_ohm_m2": 36.8, "lowest_plasma_frequency_eV": 2.03, "highest_plasma_frequency_eV": 2.94, "resistivity_times_mean_free_path_along_best_axis_1e-16_ohm_m2": 31.2, "resistivity_times_mean_free_path_along_worst_axis_1e-16_ohm_m2": 57.6}, "ground_state": {"method": "r²SCAN+rVV10", "program": "dft", "energy_above_hull_meV_per_atom": 13, "magnetic_order": "none"}, "notes_on_the_results": {"notes": ["The plasma frequency is 2.94 eV in the ab plane and 2.03 along c, with a root mean square of 2.67. On their own k-mesh, these sums have 0.30 states per eV and atom at the Fermi level.", "The resistivity times λ is 31.2 × 10⁻¹⁶ Ω m² in the ab plane and 57.6 along c, with a harmonic mean of 36.8."]}, "run_times": {"this_property": ["r²SCAN+rVV10 single point with band energies, 12 runs (16 atoms, 5×5×5 k-mesh): from 14 s (bands at 32 k-points) to 2.2 min (bands at 1,504 k-points) on 16 vCPUs, summing to 12 min.", "BoltzTraP2, band interpolation and Boltzmann transport, 6 runs (16 atoms, 6 bands): from 3 s (32 irreducible k-points) to 54 s (3,009 irreducible k-points) on 4 vCPUs, summing to 75 s.", "Together these used 3.2 vCPU-hours."]}}